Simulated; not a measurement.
{"formula": "PdCu2Zn3", "space_group": "P4/mmm", "property": "orbital make-up of the electronic states", "method": {"name": "r²SCAN, with Löwdin's projections of the states", "program": "our DFT code", "known_error": "In our tests on 61 crystals, our DFT code and VASP agreed within 0.05 eV on a centre and 1 point on a share nine times in ten, but another choice of orbitals often changes a share by 10 to 60% of itself, and typically moves a centre by 0.1 eV, or by 0.3 for an early metal's d and 0.7 for a metal's p."}, "notes": ["Our DFT code projects the states on free atoms' orbitals, made orthogonal by Löwdin's method, and our own script averages over energy, so counts and shares are approximate.", "A shell's centre is the mean energy of the middle 80% of its filled states, over all its element's atoms, and its marks are the means around their 10% and 90% points. Its count includes its share of the bonds, so a formally empty shell has one too.", "In our tests against measurement (in arXiv:1505.05245 and arXiv:2007.11150), r²SCAN put the d states of Zn and Cd 1.6 to 3.2 eV too high.", "Energies are from the Fermi level, and states are counted down to −12 eV, or −17 for Zn 3d. A shell may have gaps between its marks, so its centre is a mean and needn't be a level. Weight in a distant band can pull a mark far out, and the centre too.", "Densities of states are of both spins, and are converged to about 5%, except beside narrow peaks and in dips. Those at the Fermi level are averaged over about 0.1 eV, so beside a steep edge they take in its tail."], "caution": "Some of these results are doubtful; see the notes after them.", "values": {"filled_shells": {"Pd 4d": {"electrons_per_atom": 9.6, "centre_eV": -3.32, "lower_mark_eV": -5.6, "upper_mark_eV": -2.0}, "Cu 3d": {"electrons_per_atom": 9.8, "centre_eV": -3.39, "lower_mark_eV": -4.6, "upper_mark_eV": -2.6}, "Zn 3d": {"electrons_per_atom": 10.0, "centre_eV": -7.64, "lower_mark_eV": -8.1, "upper_mark_eV": -6.9}}, "states_at_the_fermi_level_per_eV_per_atom": 0.29, "mean_states_per_eV_per_atom_in_ranges_from_the_fermi_level": {"−1.5 to 0 eV": 0.31, "−0.3 to 0 eV": 0.3, "0 to 0.3 eV": 0.27, "0 to 1.5 eV": 0.23}, "shares_at_the_fermi_level_percent": {"Pd 4d": 15, "Cu 3d": 8, "Zn 3d": 1, "the rest": 75}, "states_at_the_fermi_level_per_eV_per_atom_of_its_element": {"Pd 4d": 0.26, "Cu 3d": 0.072, "Zn 3d": 0.007}}, "structure": {"cell": {"a": 2.962, "c": 8.865}, "sites": [["Pd", "1a", 0, 0, 0], ["Cu", "2g", 0, 0, 0.3393], ["Zn", "1d", 0.5, 0.5, 0.5], ["Zn", "2h", 0.5, 0.5, 0.178]], "relaxed_in": "r²SCAN", "starting_structure": "a calculated one from the Alexandria database"}, "ground_state": {"method": "r²SCAN", "program": "our DFT code", "energy_above_hull_meV_per_atom": 16, "magnetic_order": "none"}, "notes_on_the_results": {"notes": ["Within 1.5 eV of the Fermi level the density of states, per eV and atom and averaged over about 0.1 eV, is highest (0.36) at −1.45 eV. Within 1.5 eV of the Fermi level it is lowest (0.20) at the upper end of that range.", "The rest of the states lies in shells that aren't named, such as most elements' outer s, or in no orbital, as between the atoms. At the Fermi level it is so large that the named shells are a poor description. Most metals' empty p shells aren't projected on, so their neighbours' counts and shares take in part of that weight."]}, "run_times": {"this_property": ["Our DFT code, r²SCAN single point with density of states (6 atoms, 576 k-points, 3,872-point k-mesh for the density of states): 39 s on 4 vCPUs (AMD EPYC)."]}}